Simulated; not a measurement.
{"formula": "Y2RuZn", "space_group": "P4/mmm", "property": "optical response and colour of a metal", "method": {"name": "r²SCAN", "program": "dft", "known_error": "In our tests on 21 metals, its reflectance near 633 nm missed the measured one by 4 percentage points in the median, but by 19 to 28 in copper, TiN and AuAl₂, and in an earlier test by 38 in VN."}, "notes": ["The spectrum is that of independent particles, without local fields or spin–orbit coupling. The free electrons' damping isn't calculated, but taken as 0.1 eV. The transitions between bands are smeared by 0.1 eV, and their lifetimes, which would smooth peaks and dips, are left out.", "A reflectance is a flat surface's at normal incidence, and the colour is that of its mirror reflection in daylight. They and ε are means over polarisations. The film is free-standing and has that mean ε, and the sunlight is AM1.5G. The sphere is far smaller than the wavelength, and a value for a range is a mean over photon energy. The dip is the lowest clear local minimum from 390 to 750 nm, and its place is only rough.", "The lowest plasmon is taken as the first energy at which ε₁ rises through zero with an ε₂ under 2, or under 5 if that zero is sharp. The strongest peak of energy loss can lie far higher. Over 8 eV ε₁ often grazes zero, so the plasmon can be many eV wide, and another zero could have counted. Its energy hasn't been tested against measurement."], "caution": "The crystal's structure or ground state is in some doubt; see the notes after the results.", "structure": {"cell": {"a": 3.468, "c": 7.038}, "sites": [["Y", "2g", 0, 0, 0.233], ["Ru", "1c", 0.5, 0.5, 0], ["Zn", "1d", 0.5, 0.5, 0.5]], "relaxed_in": "r²SCAN", "starting_structure": "a calculated one from the Open Quantum Materials Database"}, "values": {"unscreened_plasma_energy_of_free_electrons_eV": 5.22, "polarisation_of_plasmon_and_onset": "none, as they are those of the mean ε", "lowest_plasmon_eV": 13.03, "interband_onset_eV": null, "reflectance_percent": {"450 nm": 43, "550 nm": 53, "633 nm": 52, "650 nm": 51}, "permittivity_at_633_nm": {"ε1": 0.04, "ε2": 18}, "dip_in_reflectance": {"wavelength_nm": 400, "reflectance_percent": 38}, "interband_ε2": {"0.5 eV": 4.8, "0.75 eV": 8.6, "1 eV": 29, "1.25 eV": 22, "1.5 eV": 19, "2 eV": 18, "3 eV": 9.6, "5 eV": 10}, "colour_CIELAB": {"L*": 77, "a*": -2, "b*": 9, "C*": 9}, "sunlight_absorbed_by_an_opaque_piece_percent": 44, "daylight_through_a_10_nm_film_percent": 29, "width_of_hyperbolic_range_eV": 0.0, "absorption_of_a_small_sphere_in_water_um2_per_um3": {"400 to 700 nm": 19, "700 to 1350 nm": 6.7}, "mean_interband_ε2_from_800_to_2500_nm": 17}, "ground_state": {"method": "r²SCAN", "program": "dft", "energy_above_hull_meV_per_atom": 0, "magnetic_order": "none"}, "notes_on_the_results": {"notes": ["The free electrons' plasma energy is 5.22 eV (5.2 across c and 5.3 along c). The mean ε₁ first rises through zero at 1.82 eV, but with an ε₂ of 17 that is too damped to count as a plasmon. The lowest zero that is sharp, or has little loss, is the plasmon at 13.03 eV.", "Up to 8 eV, the mean ε₂ of the transitions between bands has local peaks of 29 at 1.0 eV and 14 at 4.4 eV. It is already over 1 at 0.3 eV, the lowest energy that is looked at, so no onset is given. A clear window, in which it stays under 1 just above the plasmon, is looked for only where the plasmon lies under 5 eV.", "At 633 nm, by axis, ε is 0.43 + 18i across c and −0.76 + 19i along c. Depending on the polarisation, it reflects 51% across c and 53% along c, a contrast of 2 points.", "The absorption of a small sphere of it in water has no strong, clear peak between 0.5 and 5 eV, but rises to 53 μm² per μm³ by 5 eV. The sphere's plasmon needs ε₁ near −3.5 and a small ε₂.", "From 2.65 eV to 2.97 eV, ε₁ is negative for one polarisation and positive for another, and that is the widest of several such stretches. But to count as hyperbolic it has to be larger in size than ε₂ in both, and no such range is 0.05 eV wide. Within that stretch it comes nearest at 2.78 eV, where ε is 0.97 + 11i across c and −0.94 + 10i along c.", "The remaining notes are on the crystal's structure and ground state.", "Learned potentials relaxed some other structures of this formula and put them higher, and DFT didn't calculate them, so one may still be lower."]}, "run_times": {"this_property": ["r²SCAN single point with independent-particle optics (4 atoms, 648 k-points, 40 empty bands): 4.0 min on 4 vCPUs (AMD EPYC)."]}}